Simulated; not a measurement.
{"formula": "Ca2CoPdO5", "space_group": "Cmc2_1", "property": "magnetic ordering temperature, exchange couplings and magnons", "method": {"name": "r²SCAN linear response, with a classical Monte Carlo", "program": "The DFT code and UppASD 6.0.2", "known_error": "On insulators it came within a fifth of the measured ordering temperature for 10 of 16 in our first test, but within a quarter for only 3 of 11 in a second, where it gave 0.5 to 5 times the measured one."}, "notes": ["These values belong to the calculated collinear order, which may well not be the real one, and another order would have others.", "The spins are turned slightly, with all the electrons free to relax, and the energy is mapped on E = −Σ J e·e over pairs of unit vectors, so a positive J favours parallel spins.", "The response is on a k-mesh of 72 points, with 372 empty bands and a smearing of 0.05 eV.", "The response leaves out the U with which the crystal was relaxed.", "The model leaves out anisotropy, which can hold a collinear order against a small gain.", "The Curie–Weiss temperature is much rougher than an ordering temperature, and can have the wrong sign where couplings compete.", "A coupling's neighbours are the number of such pairs that an atom of its first site has, on average.", "With the same couplings, quantum spins S would have mean-field and Curie–Weiss temperatures (S + 1)/S times as large as these classical ones.", "An element's sites are numbered as they come in the structure.", "The remaining notes are on the crystal's structure and ground state.", "In our tests on oxides, the gap in r²SCAN with a U missed measured ones by 0.5 eV on average, and was about as often too wide as too narrow.", "r²SCAN+U can choose the wrong magnetic order, or give one to a crystal that really has none."], "caution": "Some of these results are doubtful; see the notes after them.", "structure": {"cell": {"a": 3.183, "b": 13.846, "c": 9.478}, "sites": [["Ca", "4a", 0, 0.1113, 0], ["Ca", "4a", 0, 0.1248, 0.4039], ["Co", "4a", 0, 0.4777, 0.2236], ["Pd", "4a", 0, 0.2217, 0.6848], ["O", "4a", 0, 0.079, 0.6523], ["O", "4a", 0, 0.2749, 0.0485], ["O", "4a", 0, 0.2893, 0.32], ["O", "4a", 0, 0.3724, 0.6967], ["O", "4a", 0, 0.4979, 0.4232]], "relaxed_in": "r²SCAN+U (U = 2.3 eV on Co)", "starting_structure": "a calculated one from the Alexandria database"}, "values": {"neel_temperature_K": null, "mean_field_temperature_K": null, "curie_weiss_temperature_K": -139, "model_keeps_the_order": false, "magnon_bandwidth_meV": null, "mean_spins_with_what_they_induce_μB": {"Co": 2.88}, "chief_couplings": [{"pair": "Co–Co", "distance_Å": 3.18, "neighbours": 2, "spins": "opposed", "J_meV": -27.1}, {"pair": "Co–Co", "distance_Å": 4.78, "neighbours": 2, "spins": "opposed", "J_meV": -4.3}, {"pair": "Co–Co", "distance_Å": 5.74, "neighbours": 4, "spins": "parallel", "J_meV": -0.9}, {"pair": "Co–Co", "distance_Å": 6.37, "neighbours": 2, "spins": "parallel", "J_meV": 1.1}, {"pair": "Co–Co", "distance_Å": 7.1, "neighbours": 4, "spins": "half opposed", "J_meV": 7.2}]}, "ground_state": {"method": "r²SCAN+U", "program": "dft", "energy_above_hull_meV_per_atom": 76, "magnetic_order": "antiferromagnetic"}, "notes_on_the_results": {"notes": ["In this calculation it has a gap of only 0.06 eV. That is judged on a k-mesh, between whose points so narrow a gap may close. The moment on O5 (0.11 μB) counts as induced, and not as a spin.", "All of one atom's couplings add up to: Co +63.6 meV. In such a sum each counts as positive where it favours this order. The model fades them out between 7 and 14 Å, and each sum is of the faded ones, though the chief couplings are given whole. Pairs that the crystal's symmetry relates have different couplings in this order, which no Heisenberg model on a rigid lattice would give. The couplings are therefore averaged, and then add up to: Co +61.4 meV. In the model, parallel spins lie 49 meV per spin above this order, with the structure held.", "Cooled in UppASD, the model ends in a spiral or canted state, 0.97 meV per spin below this order. That gain is 3.0% of the cooled state's energy. In that state the Co–Co pairs at 7.10 Å that are opposed in this order have a mean cosine of +0.14, and the Co–Co pairs at 7.10 Å that are parallel in this order have a mean cosine of +0.12. That is for the averaged couplings. With those that were calculated, a small turn lowers this order's energy.", "In a classical Monte Carlo (UppASD) the cooled state orders at 86 K, against 245 K in mean field. Since that state isn't the collinear order that was calculated, neither of its temperatures is given as a value. Couplings from small turns may not hold so far from the calculated order, so they suggest only that turning some spins would lower it.", "The remaining notes are on the crystal's structure and ground state.", "The crystal's relaxation moved far from the starting structure."]}, "run_times": {"this_property": ["r²SCAN single point (36 atoms, 40 k-points, spin-polarised, light settings): 53 s on 16 vCPUs (AMD EPYC).", "r²SCAN single point with exchange couplings (36 atoms, 72 k-points, spin-polarised): 21 min on 16 vCPUs (AMD EPYC).", "UppASD, classical Heisenberg Monte Carlo temperature scan with the model's ground state (4 spins and 204 couplings per cell, supercells of some thousands of spins): 79 s on 16 vCPUs (AMD EPYC).", "Together these used 6.2 vCPU-hours."]}}